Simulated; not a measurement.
{"formula": "PtN2Se2", "space_group": "C2/m", "property": "band gap", "method": {"name": "HSE06, without phonons or spin–orbit coupling, but for the values that name the coupling", "program": "dft", "known_error": "In our tests on nine compounds of Pd, Pt or Ir without moments, none an oxide, fluoride or chloride, HSE06 missed the measured gap by 0.3 eV on average, either way."}, "notes": ["HSE06's band edges were sought on its k-mesh, at points where the ground state's bands lie at or near their edges, and where its own levels pointed to a narrower gap. So a place that symmetry doesn't fix is usually taken from those bands, and is only rough.", "The change that spin–orbit coupling makes to the gap is from HSE06 made self-consistent with it.", "Coordinates of k are in the reciprocal axes of the conventional cell."], "structure": {"cell": {"a": 6.392, "b": 3.684, "c": 9.407, "beta": 97.41}, "sites": [["Pt", "2a", 0, 0, 0], ["N", "4i", 0.0497, 0, 0.4568], ["Se", "4i", 0.36, 0, 0.1417]], "relaxed_in": "r²SCAN+rVV10", "starting_structure": "a calculated one from the Alexandria database"}, "values": {"band_gap_eV": 1.99, "gap_type": "indirect", "valence_top_at": "Γ", "conduction_bottom_at": "near k = (0.25, 0.24, −0.53)", "least_direct_gap_eV": 2.25, "least_direct_gap_at": "near k = (0.25, 0.19, −0.45)", "band_gap_with_spin_orbit_eV": 1.81, "least_direct_gap_with_spin_orbit_eV": 2.13}, "ground_state": {"method": "r²SCAN+rVV10", "program": "dft", "energy_above_hull_meV_per_atom": 23, "band_gap_eV": 1.58, "band_gap_with_spin_orbit_eV": 1.4, "magnetic_order": "none"}, "run_times": {"this_property": ["HSE06 single point with band energies, 2 runs (5 atoms): 10 s (72 k-points, bands at 7 k-points) and 11 s (50 k-points, bands at 3 k-points) on 16 vCPUs (AMD EPYC).", "HSE06+SOC single point with band energies (5 atoms, 50 k-points, bands at 3 k-points): 44 s on 16 vCPUs (AMD EPYC).", "Together these used 17 vCPU-minutes."]}}